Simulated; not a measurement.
{"step": "Ru(CH2CHCH2)(CH2CHCH)(cod)* → Ru(CH2CHCH2)(cod)* + CH2CHCH*", "abbreviations": {"cod": "1,5-cyclooctadiene, C8H12"}, "face": "Ru(0001)", "about": "Part of a network of reactions for the thermal atomic layer deposition of Ru on itself. The slab was cut from the crystal at rev-vdW-DF2's lattice (a = 2.711, c = 4.276 Å), and is 6.4 Å thick, with its lowest 50% of atoms held. In rev-vdW-DF2's tests of this slab with Cl, CO and an adatom, a finer k-mesh than the energies' moved an energy of adsorption by up to 0.01 eV (0.5%), a wider cell (where the site was the same) by 0.01 eV (0.6%), and more held layers by 0.07 eV (3.3%), where the percentages are of those energies' mean size.", "method": "Plane-wave PAW DFT in our DFT code. rev-vdW-DF2 made the structures and vibrations, from starts that learned potentials proposed, and r²SCAN+rVV10, optB88-vdW and RPBE are single points on those structures. optB88-vdW is close kin to rev-vdW-DF2, so their agreement shows little, and RPBE has no dispersion, so it binds large fragments too weakly. A star marks what is adsorbed. Each fragment is alone in its cell on a clean face, where a film that grows is crowded and rough. Energies are electronic, with no zero-point energy unless they say so. The slab is Ru100, with its lowest 50 atoms held, in a cell of 1.59 nm² by 25 Å, with a dipole correction. Its k-mesh is 2×2 shifted for structures and 3×3 shifted for energies, which are extrapolated from a Gaussian smearing of 0.2 eV. Each energy had a search for lower electronic states. rev-vdW-DF2's also tested for a magnet, and the other methods have spin only where it found one. Wavenumbers are with the slab held still, so by the reduced mass the stretch of a bond to one of its atoms is too low, by up to about half where that atom is much the lighter. Reactants and products are each at their lowest found, and apart, from runs that aren't among those timed here. Atoms count as bonded within 1.22 times the sum of their covalent radii plus 0.1 Å, and hollows of different stacking aren't told apart.", "search": "The learned potential PET-MAD began 32 scans, and refined the lowest, which it also tried at 24 other places. Another learned potential climbed from 32 copies of the lowest tops. DFT tried 3 of the lowest paths, and a lower one may exist. Moves between sites and conformers are taken to be faster than the step. One calculator jumped between all these structures, which is the likely cause of any warning on its trajectory's energy.", "known_errors": ["Against 15 barriers of small molecules on Ru, Rh, Ir and NiAl, derived from measurements (three are those of functionals that match molecular beams, one of them RPBE), the mean absolute error was 0.41 eV (46% of the mean size) in rev-vdW-DF2, 0.50 (55%) in r²SCAN+rVV10, 0.35 (39%) in optB88-vdW and 0.16 (18%) in RPBE. On average rev-vdW-DF2 put the 7 from the gas 0.56 eV (77%) too low, the 5 splittings on the surface 0.29 eV (31%) too low and the 3 recombinations 0.28 eV (22%) too high. In rev-vdW-DF2, 29 differences between them of over 0.2 eV (0.87 on average) were 58% off, and 86% had the right sign. So rev-vdW-DF2 missed our pass mark (0.2 eV and 25%, with differences under 50% off and 85% right in sign). RPBE met it. Trends between faces are barely tested. No measured case had a halogen, a precursor or a large ligand, or was on Mo or a silicide.", "In all 26 whole reactions that were checked against tabulated enthalpies (of metal halides, carbonyls and RuO₄), all four methods put the way from the gaseous precursor to the film too far uphill, by a mean 1.6 to 1.9 eV a molecule (47% to 57% of the mean size). Their spread doesn't show this error, and how it's shared among the steps is unknown.", "A random 162 steps were searched again on PET-MAD alone, about three times as hard and from another seed. In rev-vdW-DF2 its top was over 0.1 eV lower (about 14% of a typical barrier) in 24, and that much higher in 11. Only 10 of the lower ones were converged saddles that lead to the products, and those were at most 0.5 eV lower.", "As a test of the program alone, VASP made r²SCAN+rVV10 single points on the same structures for 1099 steps of smaller fragments without spin. Its barriers differed from our DFT code's by a mean 0.004 eV (0.6% of their mean size), and by at most 0.03."], "outcome": "The top is a saddle that was converged on DFT's forces, with a negative curvature along its mode. DFT relaxations from its two sides gave the structures before and after it. Those could stop at 0.05 eV/Å, so either may be a shelf and no true minimum.", "top_above_the_reactants_eV": {"rev-vdW-DF2": 0.71, "r²SCAN+rVV10": 0.73, "optB88-vdW": 0.67, "RPBE": 0.48, "range": "0.25 eV, 39% of their mean size (0.06 eV without RPBE)"}, "reaction_energy_eV": {"rev-vdW-DF2": -0.14, "r²SCAN+rVV10": -0.21, "optB88-vdW": -0.05, "RPBE": -0.31, "range": "0.26 eV, 146% of their mean size (0.16 eV without RPBE)", "signs": "agree"}, "rates": {"about": "By transition-state theory, at kT/h over the highest in free energy of the top and the two sides, with no tunnelling, diffusion or count of equivalent paths. Where two fragments meet, a constant is per site, and is to be multiplied by both coverages. The adsorbate's atoms vibrate harmonically on a rigid slab, with imaginary modes and those under 50 cm⁻¹ raised to that, which understates the entropy of what is loosely bound.", "°C": [200, 300, 400], "forward": {"rev-vdW-DF2_zero_point_change_to_the_top_eV": -0.01, "rev-vdW-DF2_prefactor_over_the_top_at_300_°C_per_s": "3.5e+13", "log10_rate_constant_per_s": {"rev-vdW-DF2": [6.0, 7.4, 8.3], "r²SCAN+rVV10": [5.7, 7.2, 8.2], "optB88-vdW": [6.4, 7.7, 8.6], "RPBE": [8.5, 9.4, 10.1], "range": [2.8, 2.2, 1.9], "range_without_RPBE": [0.7, 0.5, 0.4]}}, "backward": {"rev-vdW-DF2_zero_point_change_to_the_top_eV": 0.04, "rev-vdW-DF2_prefactor_over_the_top_at_300_°C_per_s": "1.7e+13", "log10_rate_constant_per_s": {"rev-vdW-DF2": [3.7, 5.4, 6.6], "r²SCAN+rVV10": [2.7, 4.6, 5.9], "optB88-vdW": [5.0, 6.5, 7.6], "RPBE": [4.4, 6.0, 7.1], "range": [2.3, 1.9, 1.7], "range_without_RPBE": [2.3, 1.9, 1.7]}}}, "in_rev-vdW-DF2": {"apart": {"Ru(CH2CHCH2)(CH2CHCH)(cod)*": "Ru to 3 Ru; C to 1 Ru (×6); H to 1 Ru (×2); C to 2 Ru", "Ru(CH2CHCH2)(cod)*": "Ru to 3 Ru; C to 2 Ru; H to 1 Ru; C to 1 Ru (×2)", "CH2CHCH*": "C to 3 Ru; C to 1 Ru; C to 2 Ru; H to 1 Ru"}, "along_the_path": {"before": {"eV_against_the_top_on_the_structures_mesh": -0.48, "parting_Ru1–C30_Å": 2.13, "bonded": "Ru to 3 Ru; C to 1 Ru (×4); C to 2 Ru (×3); H to 1 Ru (×3)"}, "top": {"eV_against_the_top_on_the_structures_mesh": 0.0, "parting_Ru1–C30_Å": 2.96, "bonded": "Ru to 3 Ru; C to 1 Ru (×4); C to 2 Ru; H to 1 Ru (×2); C to 3 Ru"}, "after": {"eV_against_the_top_on_the_structures_mesh": -0.35, "parting_Ru1–C30_Å": 4.03, "bonded": "Ru to 3 Ru; C to 1 Ru (×4); C to 2 Ru; H to 1 Ru (×2); C to 3 Ru"}}, "at_the_top": {"bonds_to_the_slab_Å": {"Ru1–Ru(s)": [2.54, 2.67, 2.8], "C2–Ru(s)": [2.26], "C5–Ru(s)": [2.24, 2.36], "H6–Ru(s)": [1.9], "C7–Ru(s)": [2.17], "C30–Ru(s)": [2.03, 2.19, 2.23], "H31–Ru(s)": [1.85], "C32–Ru(s)": [2.12], "C34–Ru(s)": [2.25]}, "own_bonds_Å": {"Ru1–C2": 2.44, "C2–C5": 1.47, "C5–H6": 1.17, "C5–C7": 1.45, "Ru1–C10": 2.18, "Ru1–C12": 2.19, "C10–C12": 1.42, "C12–C14": 1.52, "C14–C17": 1.54, "Ru1–C20": 2.2, "C17–C20": 1.51, "Ru1–C22": 2.2, "C20–C22": 1.41, "C22–C24": 1.52, "C10–C27": 1.51, "C24–C27": 1.53, "C30–H31": 1.2, "C30–C32": 1.45, "C32–C34": 1.44}, "bader_charge_e": -0.86, "bader_charges_e": {"Ru1": 0.45, "C2": -0.21, "C5": -0.18, "C7": -0.2, "C10": -0.1, "C12": -0.11, "C14": 0.04, "C17": 0.04, "C20": -0.1, "C22": -0.13, "C24": 0.05, "C27": 0.06, "C30": -0.42, "C32": -0.1, "C34": -0.18}, "work_function_eV": {"clean": 5.29, "with_it": 4.09}, "d_band_centre_of_the_bonded_atoms_when_clean_eV": -1.46, "largest_move_of_a_slab_atom_Å": 0.21, "wavenumbers_cm-1": "32i 58 60 74 82 106 108 123 157 164 172 177 180 236 248 277 291 300 306 308 325 355 391 410 415 448 463 481 494 529 575 650 658 674 683 711 752 758 772 788 803 809 832 845 872 878 912 920 922 937 954 957 961 972 977 997 1045 1048 1076 1094 1106 1126 1139 1157 1167 1190 1213 1220 1231 1268 1271 1272 1279 1291 1308 1311 1332 1340 1367 1367 1382 1398 1417 1424 1442 1447 1455 1997 2257 2643 2801 2810 2817 2858 2870 2891 2892 2934 2937 2954 2969 2984 3002 3016 3020 3038 3047 3054", "structure_Å": "Ru1 0.00 0.00 2.22; C2 -0.20 2.43 2.34; H3 -1.04 2.04 2.95; H4 0.75 2.43 2.88; C5 -0.48 3.78 1.84; H6 -1.61 4.07 1.89; C7 0.41 4.92 1.96; H8 1.26 4.88 2.65; H9 -0.13 5.90 2.07; C10 1.64 0.29 3.62; H11 2.26 1.13 3.28; C12 1.86 -0.92 2.92; H13 2.66 -0.85 2.16; C14 1.69 -2.33 3.45; H15 2.36 -2.99 2.87; H16 2.06 -2.38 4.49; C17 0.26 -2.88 3.34; H18 0.19 -3.53 2.44; H19 0.01 -3.54 4.20; C20 -0.79 -1.80 3.21; H21 -1.70 -2.12 2.69; C22 -0.88 -0.71 4.10; H23 -1.84 -0.18 4.14; C24 0.00 -0.56 5.33; H25 -0.60 -0.20 6.18; H26 0.40 -1.54 5.63; C27 1.15 0.42 5.05; H28 1.99 0.27 5.76; H29 0.80 1.45 5.20; C30 -2.87 0.13 1.49; H31 -2.88 1.30 1.80; C32 -3.93 -0.56 2.20; H33 -3.76 -1.50 2.73; C34 -5.25 0.03 2.11; H35 -5.32 1.13 2.20; H36 -6.08 -0.49 2.60; Ru(s) -1.66 -0.68 0.07; Ru(s) 1.04 -0.70 0.02; Ru(s) -0.24 1.72 0.19; Ru(s) -1.73 4.05 0.00; Ru(s) 1.01 4.11 0.04; Ru(s) -4.44 -0.67 0.14; Ru(s) -3.05 1.73 0.00"}}, "notes": ["Whatever has over nine atoms other than H is in a wider cell than the rest. Each energy is taken against its own cell's clean slab."], "run_times": ["a search for a fragment's poses with the learned potential PET-MAD (136 atoms): 1,212 s on 16 vCPUs (Intel Xeon).", "a search for a step's saddles with the learned potential PET-MAD (136 atoms): 1,595 s on 16 vCPUs (Intel Xeon).", "rev-vdW-DF2 search for a saddle and its ends in our DFT code, with the learned potential PET-MAD choosing the steps, 2 runs (136 atoms): 1,589 to 2,119 s each on 16 vCPUs (AMD EPYC, Intel Xeon).", "rev-vdW-DF2 relaxation of a slab in our DFT code (100 atoms): 82 s on 16 vCPUs (AMD EPYC).", "rev-vdW-DF2 single point on a slab in our DFT code, with a search for lower electronic states, 3 runs (100 to 136 atoms): 47 to 1,097 s each on 16 vCPUs (AMD EPYC).", "r²SCAN+rVV10 single point on a slab in our DFT code, with a search for lower electronic states, 2 runs (100 to 136 atoms): 266 to 431 s each on 16 vCPUs (AMD EPYC).", "optB88-vdW single point on a slab in our DFT code, with a search for lower electronic states, 2 runs (100 to 136 atoms): 78 to 464 s each on 16 vCPUs (AMD EPYC, Intel Xeon).", "RPBE single point on a slab in our DFT code, with a search for lower electronic states, 2 runs (100 to 136 atoms): 54 to 201 s each on 16 vCPUs (AMD EPYC, Intel Xeon).", "searches for saddles and their ends with a learned potential, and not DFT (136 atoms): 34 s on one shared H100.", "rev-vdW-DF2 force constants of an adsorbate by finite differences in our DFT code, 6 runs (136 atoms): 1,214 to 3,500 s each on 16 vCPUs (AMD EPYC, Intel Xeon)."]}